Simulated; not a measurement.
{"formula": "Cu3Au12Al", "space_group": "P4/mmm", "property": "orbital make-up of the electronic states", "method": {"name": "r²SCAN, with Löwdin's projections of the states", "program": "our DFT code", "known_error": "In our tests on 61 crystals, our DFT code and VASP agreed within 0.05 eV on a centre and 1 point on a share nine times in ten, but another choice of orbitals often changes a share by 10 to 60% of itself, and typically moves a centre by 0.1 eV, or by 0.3 for an early metal's d and 0.7 for a metal's p."}, "notes": ["Our DFT code projects the states on free atoms' orbitals, made orthogonal by Löwdin's method, and our own script averages over energy, so counts and shares are approximate.", "A shell's centre is the mean energy of the middle 80% of its filled states, over all its element's atoms, and its marks are the means around their 10% and 90% points. Its count includes its share of the bonds, so a formally empty shell has one too.", "Energies are from the Fermi level, and states are counted down to −12 eV, or −17 for Al 3p. A shell may have gaps between its marks, so its centre is a mean and needn't be a level. Weight in a distant band can pull a mark far out, and the centre too.", "Densities of states are of both spins, and are converged to about 5%, except beside narrow peaks and in dips. Those at the Fermi level are averaged over about 0.1 eV, so beside a steep edge they take in its tail.", "These states are calculated without spin–orbit coupling, which would split Au 5d."], "caution": "Some of these results are doubtful; see the notes after them.", "values": {"filled_shells": {"Cu 3d": {"electrons_per_atom": 9.8, "centre_eV": -2.29, "lower_mark_eV": -4.0, "upper_mark_eV": -1.7}, "Au 5d": {"electrons_per_atom": 9.7, "centre_eV": -4.77, "lower_mark_eV": -6.7, "upper_mark_eV": -2.5}, "Al 3p": {"electrons_per_atom": 2.5, "centre_eV": -4.69, "lower_mark_eV": -8.3, "upper_mark_eV": -0.5}}, "states_at_the_fermi_level_per_eV_per_atom": 0.31, "mean_states_per_eV_per_atom_in_ranges_from_the_fermi_level": {"−1.5 to 0 eV": 0.3, "−0.3 to 0 eV": 0.31, "0 to 0.3 eV": 0.31, "0 to 1.5 eV": 0.28}, "shares_at_the_fermi_level_percent": {"Au 5d": 28, "Al 3p": 10, "Cu 3d": 5, "the rest": 58}, "states_at_the_fermi_level_per_eV_per_atom_of_its_element": {"Cu 3d": 0.075, "Au 5d": 0.11, "Al 3p": 0.48}}, "structure": {"cell": {"a": 4.029, "c": 16.047}, "sites": [["Cu", "1a", 0, 0, 0], ["Cu", "2g", 0, 0, 0.2468], ["Au", "1c", 0.5, 0.5, 0], ["Au", "1d", 0.5, 0.5, 0.5], ["Au", "2h", 0.5, 0.5, 0.2483], ["Au", "4i", 0, 0.5, 0.1239], ["Au", "4i", 0, 0.5, 0.3735], ["Al", "1b", 0, 0, 0.5]], "relaxed_in": "r²SCAN", "starting_structure": "a calculated one from the Alexandria database"}, "ground_state": {"method": "r²SCAN", "program": "our DFT code", "energy_above_hull_meV_per_atom": 36, "magnetic_order": "none"}, "notes_on_the_results": {"notes": ["Within 1.5 eV of the Fermi level the density of states, per eV and atom and averaged over about 0.1 eV, is highest (0.38) at −1.10 eV. Within 1.5 eV of the Fermi level it is lowest (0.21) at −0.60 eV.", "The rest of the states lies in shells that aren't named, such as most elements' outer s, or in no orbital, as between the atoms. At the Fermi level it is so large that the named shells are a poor description. Most metals' empty p shells aren't projected on, so their neighbours' counts and shares take in part of that weight."]}, "run_times": {"this_property": ["Our DFT code, r²SCAN single point with density of states (16 atoms, 243 k-points, 1,024-point k-mesh for the density of states): 54 s on 16 vCPUs (Intel Xeon)."]}}